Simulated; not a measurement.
{"formula": "BaIr4S8", "space_group": "C2/m", "property": "Seebeck coefficient against doping and temperature", "of": {"carriers": "holes"}, "method": {"name": "Boltzmann equation at a constant relaxation time, on r²SCAN's bands with spin–orbit coupling", "program": "The DFT code and BoltzTraP2 26.3.1", "known_error": "In our only tests with gaps over 1 eV in r²SCAN, on three oxides and TiCoSb, whose gaps reach 2.2 eV, it fell short of all 14 measured coefficients, typically by a third. Our checks add no k-points between the lines that a note describes, so a value can occasionally be off by several times what they show, above all where many bands cross near an edge, as in a supercell."}, "notes": ["Each mass is that of one parabolic band with as many holes and the same conductivity or Seebeck coefficient. Those are of the holes alone, and count the undoped crystal's own among them.", "The values without an axis are for grains of all orientations side by side. In so low a symmetry the axes are the conductivity's principal ones, which are found anew at each doping and temperature.", "While one sign of carrier conducts, the coefficient depends on how the relaxation time changes with energy, and not on its length. The second set of values has scattering in proportion to the density of states, which in doped crystals missed measurements by more, nearly always falling short, and sometimes had the wrong sign.", "Doping only moves the Fermi level in the static crystal's bands, which is crude at 10²¹ per cm³. Phonon drag and polarons are left out, and whether the crystal can be so doped or so heated isn't calculated.", "The remaining notes are on the crystal's structure and ground state.", "The gap in r²SCAN is typically 20 to 30% too narrow, by our tests."], "caution": "Some of these results are doubtful; see the notes after them.", "values": {"net_doping_per_cm3": [1e+18, 1e+19, 1e+20, 1e+21], "seebeck_coefficient_microvolt_per_K": {"300 K": [654, 458, 272, 106], "600 K": [743, 546, 348, 157], "900 K": [206, 569, 396, 204]}, "seebeck_coefficient_with_scattering_by_density_of_states_microvolt_per_K": {"300 K": [524, 328, 143, 53], "600 K": [660, 464, 270, 111], "900 K": [73, 500, 336, 157]}, "seebeck_coefficient_by_axis_microvolt_per_K": {"best conducting": {"300 K": [642, 444, 257, 84], "600 K": [714, 516, 319, 120], "900 K": [302, 616, 439, 243]}, "second": {"300 K": [699, 502, 315, 146], "600 K": [791, 594, 397, 203], "900 K": [244, 534, 356, 160]}, "third": {"300 K": [634, 437, 256, 97], "600 K": [722, 526, 328, 134], "900 K": [-102, 517, 373, 181]}}, "conductivity_over_relaxation_time_1e18_per_ohm_m_s": {"300 K": [0.01, 0.099, 0.92, 6.7], "600 K": [0.0063, 0.063, 0.61, 5.2], "900 K": [0.014, 0.052, 0.5, 4.5]}, "conductivity_over_relaxation_time_by_axis_1e18_per_ohm_m_s": {"best conducting": {"300 K": [0.018, 0.18, 1.6, 11], "600 K": [0.0095, 0.094, 0.92, 7.0], "900 K": [0.017, 0.069, 0.68, 6.8]}, "second": {"300 K": [0.0074, 0.073, 0.71, 6.6], "600 K": [0.0068, 0.068, 0.68, 6.7], "900 K": [0.016, 0.066, 0.63, 5.2]}, "third": {"300 K": [0.0048, 0.047, 0.42, 2.8], "600 K": [0.0026, 0.026, 0.25, 2.0], "900 K": [0.0073, 0.02, 0.18, 1.6]}}, "undoped_seebeck_coefficient_microvolt_per_K": {"600 K": -195, "900 K": -75}, "undoped_seebeck_coefficient_with_scattering_by_density_of_states_microvolt_per_K": {"600 K": -306, "900 K": -186}, "undoped_seebeck_coefficient_by_axis_microvolt_per_K": {"best conducting": {"600 K": -36, "900 K": 21}, "second": {"600 K": -213, "900 K": -31}, "third": {"600 K": -473, "900 K": -341}}, "undoped_conductivity_over_relaxation_time_1e18_per_ohm_m_s": {"600 K": 0.00028, "900 K": 0.013}, "undoped_conductivity_over_relaxation_time_by_axis_1e18_per_ohm_m_s": {"best conducting": {"600 K": 0.00035, "900 K": 0.016}, "second": {"600 K": 0.00032, "900 K": 0.015}, "third": {"600 K": 0.00018, "900 K": 0.0082}}, "undoped_carriers_of_each_sign_per_cm3": {"600 K": 1.8e+16, "900 K": 1.1e+18}, "fermi_level_below_the_valence_band_top_eV": {"300 K": [-0.12, -0.06, 0.0, 0.08], "600 K": [-0.33, -0.21, -0.09, 0.05], "900 K": [-0.5, -0.37, -0.19, 0.01]}, "conductivity_mass_in_electron_masses": {"300 K": [2.8, 2.8, 3.1, 4.2], "600 K": [4.5, 4.5, 4.6, 5.4], "900 K": [5.6, 5.6, 5.7, 6.2]}, "seebeck_mass_in_electron_masses": {"300 K": [3.5, 3.5, 3.8, 3.9], "600 K": [3.5, 3.5, 3.5, 3.3], "900 K": [3.4, 3.4, 3.4, 3.3]}, "highest_power_factor_over_relaxation_time_1e10_W_per_m_K2_s": {"300 K": 9.5, "600 K": 13, "900 K": 19}, "doping_at_that_power_factor_per_cm3": {"300 K": 4e+20, "600 K": 7e+20, "900 K": 1e+21}, "seebeck_coefficient_at_that_power_factor_microvolt_per_K": {"300 K": 165, "600 K": 185, "900 K": 204}, "gap_of_these_bands_eV": 1.05}, "structure": {"cell": {"a": 15.326, "b": 3.638, "c": 11.002, "beta": 128.4}, "sites": [["Ba", "2a", 0, 0, 0], ["Ir", "4i", 0.1324, 0, 0.4658], ["Ir", "4i", 0.3357, 0, 0.1819], ["S", "4i", 0.0477, 0, 0.761], ["S", "4i", 0.2954, 0, 0.9309], ["S", "4i", 0.3341, 0, 0.6493], ["S", "4i", 0.3949, 0, 0.4291]], "relaxed_in": "r²SCAN", "starting_structure": "a calculated one from the Alexandria database"}, "ground_state": {"method": "r²SCAN", "program": "dft", "energy_above_hull_meV_per_atom": 0, "magnetic_order": "none"}, "notes_on_the_results": {"notes": ["The undoped crystal's own electrons and holes change the coefficient by 10 μV/K or more up to 10¹⁹ per cm³ at 900 K, and the second set's often at heavier doping and lower temperature too. Those values hang on the gap, and on giving electrons and holes the same relaxation time. r²SCAN usually makes a gap too narrow. HSE06 gives these bands a gap of 1.61 eV.", "The bands have a gap of 1.05 eV, against a gap of 1.13 eV without spin–orbit coupling.", "Within 0.3 eV of their top, the valence bands have maxima at the zone-boundary point k = (0, 0, 0.5) (one valley) and at a point near k = (0.99, 0.19, 0) (2 valleys, 0.25 eV lower). Here k is in the reciprocal axes of the conventional cell. Valleys with a barrier of under 15 meV between them count as one. Where two bands cross, the interpolation can make the crossing look like a valley.", "The sums count the calculated bands' states within 1.2 eV of the band edges, with BoltzTraP2's limit on the Fermi function's argument (fd._FD_XMAX) set to 60. For the second set, our script finds the mean squared velocity at each energy in bins of 0.005 meV, on up to eight randomly shifted k-meshes.", "BoltzTraP2 interpolated the bands from 483 k-points that symmetry leaves distinct, and misses further points near the edges by about 1 meV. The crystal's lattice planes lie up to 8.6 Å apart, so each k-point near a band edge was put on a line of 12 across the zone, at right angles to those planes. As a check, the sums were repeated with lines of half as many, and with a Fourier series that is smoother from one line to the next, each time with other random shifts. That changes the given tables of Seebeck coefficients and conductivities by 2% or less, with a coefficient's size taken as at least 86 μV/K and at most 500.", "The undoped values hang on the gap, and the coefficient above all on the assumption that electrons and holes have the same relaxation time. At 600 K they hold only for a perfect crystal, since a real one's defects can outnumber so few carriers. At 300 K so few carriers cross the gap that they aren't given.", "The highest power factor is sought among the dopings of 10¹⁷ to 10²¹ per cm³ that give the coefficient the carriers' own sign, and leave the Fermi level within 0.5 eV of the gap. At 900 K it is still rising at one of those limits."]}, "run_times": {"this_property": ["r²SCAN+SOC single point with band energies, 2 runs (13 atoms, 48 k-points): 20 s (bands at 53 k-points) and 44 s (bands at 147 k-points) on 16 vCPUs (AMD EPYC).", "r²SCAN+SOC single point with band energies, 2 runs (13 atoms, 48 k-points): 47 s (bands at 163 k-points) and 54 s (bands at 162 k-points) on 16 vCPUs (Intel Xeon).", "BoltzTraP2, band interpolation and Boltzmann transport, 3 runs (13 atoms, 12 bands): from 20 s (483 irreducible k-points) to 24 s (246 irreducible k-points) on 4 vCPUs (AMD EPYC), summing to 66 s.", "BoltzTraP2, band interpolation and search for valleys (13 atoms, 12 bands, 164 irreducible k-points): 3 s on 4 vCPUs (AMD EPYC).", "Together these used 49 vCPU-minutes."]}}